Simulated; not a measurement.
{"formula": "Bi2Te3", "space_group": "R-3m", "property": "the elastic constants, and the bulk, shear and Young's moduli", "method": {"name": "small strains, starting from the crystal as relaxed in rev-vdW-DF2", "program": "VASP 6.6.1", "run_in": "rev-vdW-DF2", "as_run": ["VASP strained the relaxed crystal, in rev-vdW-DF2."], "by_quantity": ["bulk modulus: rev-vdW-DF2, Hill's mean"], "in_general": "The cell is strained slightly along each independent direction, its atoms are relaxed, and the elastic constants are read from the stresses, in the ground state's own method and magnetic order. The moduli are Hill's means for a dense polycrystal at 0 K. They say how a perfect crystal gives at first, and nothing of when it yields or breaks. Our DFT code, VASP or ABINIT gives the forces and stresses, and our own scripts fit the constants to them. Outside our DFT code they also relax the atoms, and they correct VASP's stress for its cutoff."}, "notes": ["VASP strained the relaxed crystal, in rev-vdW-DF2."], "caution": "Some of these results are doubtful; see the notes after them.", "structure": {"cell": {"a": 4.423, "c": 31.16}, "sites": [["Bi", "6c", 0, 0, 0.399], ["Te", "3a", 0, 0, 0], ["Te", "6c", 0, 0, 0.2121]], "relaxed_in": "rev-vdW-DF2", "starting_structure": "a measured one from the Crystallography Open Database"}, "values": {"bulk_modulus_in_GPa": 29, "shear_modulus_in_GPa": 18, "Young's_modulus_in_GPa": 45}, "notes_on_the_results": {"notes": ["Elastic constants in GPa (atoms relaxed under strains of about 1%, x along a and y in the plane of a and b): C₁₁ = 65.1, C₁₂ = 16.5, C₁₃ = 18.8, C₃₃ = 32.1, C₄₄ = 22.6, C₁₄ = −11.9.", "A polycrystal, by Hill's mean: bulk modulus 28.6 GPa, shear modulus 18.3 GPa, Young's modulus 45.2 GPa, Poisson's ratio 0.24. The crystal is so anisotropic that the mean is only a rough guide, since Reuss's and Voigt's bounds put the shear modulus between 15.4 and 21.1 GPa."]}, "run_times": {"this_calculation": ["The learned potential PET-OMat, finite-difference Hessian to precondition DFT's relaxation, 5 runs (5 atoms): 8 to 9 s each on 4 vCPUs (AMD EPYC), summing to 43 s.", "VASP, rev-vdW-DF2 relaxation in a fixed cell for the elastic constants, 5 runs (5 atoms, 15×15×15 k-mesh, 3 steps): 8.1 to 36 min each on 16 vCPUs (AMD EPYC), summing to 1.9 h.", "VASP, rev-vdW-DF2 single point for the elastic constants (5 atoms, 15×15×15 k-mesh): 3.3 min on 16 vCPUs (AMD EPYC).", "Together these used 32 vCPU-hours."]}}